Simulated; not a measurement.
{"property": "core-level binding energies and their shifts (XPS)", "surface": "Si₀.₅Ge₀.₅(100)-(2×1), with one H on each dimer atom", "species": "What this step leaves on the surface.", "step": "Ligand exchange on a hydrogen-ended face, on Si₀.₅Ge₀.₅(100)-(2×1), with one H on each dimer atom: SiH(NMe₂)₃ binds at Si–H and loses NMe₂ as HNMe₂", "equation": "Si–H* + SiH(NMe₂)₃ → Si–SiH(NMe₂)₂* + HNMe₂", "notation": "A star marks what is bound to the surface. NMe₂ is dimethylamido.", "molecules": ["SiH(NMe₂)₃, tris(dimethylamino)silane (3DMAS)", "HNMe₂, dimethylamine"], "structure_from": "r²SCAN+rVV10 in our DFT code relaxed it, after a search with a learned potential. In that functional the step's energy is +0.12 eV, where a negative one is downhill. That doesn't show that the step occurs, and the product may have lower forms.", "series": ["Core levels after a step on several surfaces: SiH(NMe₂)₃ binds at X–H and loses NMe₂ as HNMe₂, changing the surface", "Core levels after a step on Si₀.₅Ge₀.₅(100)-(2×1), with one H on each dimer atom: a precursor of Si binds at Si–H and loses NMe₂ as HNMe₂, changing the rest of the precursor"], "slab": "The slab was cut from the bulk crystal, with 7 atomic layers and an H-capped back. The lowest 2 layers and their H are held. Here its cell has 29 Si, 28 Ge, 36 H, 4 C and 2 N in all, on 1.22 nm², which makes 0.82 of the added species per nm². The alloy is one random arrangement, with each layer half Ge and every dimer Si–Ge, whereas Ge gathers at a real face.", "definition": "A binding energy is the energy that takes one electron out of that atom's core shell, with the other electrons relaxed and the nuclei held, as in the main line of an X-ray photoelectron spectrum (XPS). It counts from the clean face's vacuum level, with the substrate's own lines held where they are on the clean face, as spectra are aligned in practice. A measured spectrum counts from the sample's Fermi level, and so lies several eV lower, so it's the distances between the lines here, the substrate's included, that compare with one. A shift is this line less the other, so that a positive one is a higher binding energy. Its initial-state part is the change in the depth of the shell's Kohn–Sham level without a hole, and its final-state part is the rest, which is negative where the hole is better screened. Satellites, multiplets and vibrations are left out.", "method": "Plane-wave PAW DFT in VASP 6.6.1, in r²SCAN, HSE06 and PBEsol, all on that one structure, with a cutoff of 450 eV, real-space projectors, Gaussian smearing of 0.05 eV, a shifted 2×2 mesh, and the Coulomb kernel cut off across the vacuum. The PAW files are Si_GW, Ge_d, H, C and N_GW. Each energy is the difference of two self-consistent total energies, with and without the hole (ΔSCF). The hole is spherical and has no spin, and the rest of the core is frozen. The runs have no spin. The electron leaves the slab. Our own classical correction turns the thin slab, with a hole in every cell, into a thick solid with one hole. It treats the hole as a charge in a layered dielectric (after Komsa and Pasquarello, Phys. Rev. Lett. 110, 095505, 2013), whose permittivity is the slab's own answer to a field in r²SCAN. With a hole the bands' fillings are held, with few or no empty bands, so VASP's warnings of too few bands and of their order are expected. The energy is minimised until a step gains under 3 meV, or for at most 16 steps (twice, if those still gain over 30), in PBEsol from the ground state's orbitals, and then in each other functional from the last one's. That aims at the state which grows out of the ground state, though where the hole pulls an empty level down, electrons can drift into it. Ge's 3d shell is in the valence, so a hole in its 3p shell stands in for one in 3d. HSE06 took one point of that mesh, plus r²SCAN's change from there to the whole mesh. Charges are Bader's, from critic2, and count the hole's own. They're only a rough guide to a shift, since a hole makes its atom's basin swell, and the border between two atoms of one element moves easily. So a species' gain of Bader electrons overstates what the hole draws from the slab, most of all where its atom is bonded to the surface. A bond here is a distance within about 0.4 Å of the sum of two covalent radii. For H that is 0.3 Å, so a line's fragment may be named without an H that bridges to the surface.", "scale": "The calculation gives only differences, so each functional is made to match one measured line of each element, which no shift depends on: Si 2p3/2 at 107.1 eV in SiH4 gas (our estimate from the 107.3 eV that Ozaki et al., 2016 give for Si 2p, which we take for the doublet's centre); N 1s at 405.52 eV in NH3 gas (as given by Jana and Herbert, 2023); C 1s at 290.84 eV in CH4 gas (as given by Wang and Chong, 2025); Ge 3d5/2 at 36.85 eV in GeH4 gas (our estimate from the unresolved doublet's 36.9 eV in Perry and Jolly, 1973, on a later calibration).", "known_errors": "Our lab check was on bare and ended faces of Si, Ge, diamond and SiC, small organic molecules on Si and Ge, and bare III–V faces. r²SCAN missed 31 measured shifts between two lines of one element in one sample by 0.12 eV on average, or 25% of their mean size (HSE06 by 0.12 eV and PBEsol by 0.14 eV), and by 0.6 at most, and had the right sign in 24 of the 25 of 0.2 eV or more. It missed 6 distances between lines of unlike elements by 0.17 eV on average, or 0.06% (HSE06 by 0.16 eV and PBEsol by 0.24 eV), and by 0.3 at most. In a change of those from one species or surface to another it missed by 0.23 eV, or 25% of the changes' mean size. That met our own marks. It had no case like this one, with such a species on this sort of substrate, so these values' errors may be larger. On the molecules by which we chose the PAW files, r²SCAN's shifts differed on average from those of all-electron PySCF, whose whole core relaxes, by 0.18 eV for Si (7%; 6 molecules; 0.11 eV in the final-state part alone), 0.04 eV for N (1%; 8 molecules; 0.02 eV in the final-state part alone), 0.05 eV for C (1%; 10 molecules; 0.03 eV in the final-state part alone) and 0.04 eV for Ge (1%; 5 molecules; 0.10 eV in the final-state part alone). In tests on a few insulators and semiconductors, a line moved by 0.03 eV on average and 0.16 at most with the holes twice as far apart, at the same coverage (21 holes, in PBEsol); by 0.03 eV on average and 0.10 at most with a thicker slab (9 holes, in PBEsol); by 0.01 eV on average and 0.08 at most with a finer k-mesh (15 holes, in PBEsol); by 0.03 eV on average and 0.13 at most with a cutoff of 600 eV and exact projectors (9 holes, in r²SCAN). Between our thin slabs of one compound, the distance of the substrate's own lines from each other varies by up to about 0.4 eV (0.7 in SrTiO₃). No shift of a surface species from a free molecule was checked against measurements, and such a one also has the error of the face's vacuum level. The lines are for this coverage, and include the field of the species in the other cells. In three PBEsol tests outside metals, a quarter of the coverage moved a line by 0.14 to 0.37 eV, or 14 to 27% of the species' change to the vacuum level. A line also depends on its structure: bonds 0.02 Å shorter moved one molecule's Hf 4f by 0.22 eV.", "substrate": {"about": "Its own lines are of a hole on one atom near the clean slab's middle, which is only 4 Å under its outermost atoms, moved by their initial-state shifts to the mean of that element's atoms there.", "binding_energy_eV": {"Si 2p3/2": {"r²SCAN": 103.95, "HSE06": 104.0, "PBEsol": 104.08}, "Ge 3d5/2": {"r²SCAN": 33.63, "HSE06": 33.68, "PBEsol": 33.69}}, "standard_deviation_of_those_atoms'_levels_in_r²SCAN_eV": {"Si": 0.18, "Ge": 0.12}, "electronic_permittivity_in_the_slab's_middle_in_r²SCAN": 12.4, "change_of_the_vacuum_level_from_the_clean_face's_in_r²SCAN_eV": -0.43}, "lines": [{"line": "Si 2p3/2", "atom": "Si1", "which_is": "Si in C4H13N2Si, bonded to H and 2 N, and to Si of the surface", "atoms_like_it_with_itself": 1, "bond_lengths_ang": {"H": [1.48], "N": [1.72, 1.72], "surface Si": [2.35]}, "height_over_the_clean_face's_outermost_heavy_atom_ang": 2.3, "binding_energy_eV": {"r²SCAN": 104.94, "HSE06": 104.98, "PBEsol": 104.9}, "shifts": [{"from": "the substrate's own line", "eV": {"r²SCAN": 0.99, "HSE06": 0.98, "PBEsol": 0.82}, "initial-state_part_in_r²SCAN_eV": -0.18, "final-state_part_in_r²SCAN_eV": 1.17}, {"from": "free SiH(NMe2)3's Si bonded to H and 3 N", "eV": {"r²SCAN": -1.22, "HSE06": -1.23, "PBEsol": -1.19}, "initial-state_part_in_r²SCAN_eV": 0.7, "final-state_part_in_r²SCAN_eV": -1.92}], "in_r²SCAN": {"bader_charge_without_and_with_the_hole_e": [2.37, 1.59], "species'_gain_of_bader_electrons_with_the_hole": 0.94, "correction_for_the_hole's_images_already_included_eV": 2.8}}, {"line": "N 1s", "atom": "N2", "which_is": "N in C4H13N2Si, bonded to 2 C and Si", "atoms_like_it_with_itself": 2, "bond_lengths_ang": {"C": [1.45, 1.45], "Si": [1.72]}, "height_over_the_clean_face's_outermost_heavy_atom_ang": 2.7, "binding_energy_eV": {"r²SCAN": 402.87, "HSE06": 402.88, "PBEsol": 402.99}, "shifts": [{"from": "free SiH(NMe2)3's N bonded to 2 C and Si", "eV": {"r²SCAN": -0.88, "HSE06": -0.91, "PBEsol": -0.92}, "initial-state_part_in_r²SCAN_eV": 0.7, "final-state_part_in_r²SCAN_eV": -1.58}], "in_r²SCAN": {"bader_charge_without_and_with_the_hole_e": [-1.56, -1.35], "species'_gain_of_bader_electrons_with_the_hole": 0.55, "correction_for_the_hole's_images_already_included_eV": 2.93}}, {"line": "C 1s", "atom": "C3", "which_is": "C in C4H13N2Si, bonded to 3 H and N", "atoms_like_it_with_itself": 4, "bond_lengths_ang": {"H": [1.09, 1.1, 1.1], "N": [1.45]}, "height_over_the_clean_face's_outermost_heavy_atom_ang": 3.9, "binding_energy_eV": {"r²SCAN": 290.41, "HSE06": 290.41, "PBEsol": 290.36}, "shifts": [{"from": "free SiH(NMe2)3's C bonded to 3 H and N", "eV": {"r²SCAN": -0.72, "HSE06": -0.73, "PBEsol": -0.75}, "initial-state_part_in_r²SCAN_eV": 0.52, "final-state_part_in_r²SCAN_eV": -1.24}], "in_r²SCAN": {"bader_charge_without_and_with_the_hole_e": [0.41, -0.72], "species'_gain_of_bader_electrons_with_the_hole": 0.42, "correction_for_the_hole's_images_already_included_eV": 3.15}}, {"line": "Si 2p3/2", "atom": "Si4", "which_is": "surface Si bonded to Si and 2 Ge, and to Si of the species", "atoms_like_it_with_itself": 1, "bond_lengths_ang": {"Si": [2.37], "Ge": [2.4, 2.46], "species Si": [2.35]}, "height_over_the_clean_face's_outermost_heavy_atom_ang": 0.0, "binding_energy_eV": {"r²SCAN": 103.85, "HSE06": 103.93, "PBEsol": 103.99}, "shifts": [{"from": "the substrate's own line", "eV": {"r²SCAN": -0.11, "HSE06": -0.07, "PBEsol": -0.09}, "initial-state_part_in_r²SCAN_eV": -0.2, "final-state_part_in_r²SCAN_eV": 0.09}], "in_r²SCAN": {"bader_charge_without_and_with_the_hole_e": [0.06, -1.06], "correction_for_the_hole's_images_already_included_eV": 2.46}}], "agreement_of_the_functionals": {"shifts_whose_sign_they_agree_on": 4, "shifts_whose_sign_they_disagree_on": 0, "other_shifts_within_0.1_eV_of_zero_in_one_or_more": 1, "their_mean_span": "0.06 eV, or 8% of the shifts' mean size"}, "clean_face's_top_atoms'_binding_energies_in_r²SCAN_eV": ["Si bonded to H and 3 Ge, 0.0 Å deep: 104.17", "Si bonded to H, Si and 2 Ge, 0.1 Å deep: 104.14", "Si bonded to H, 2 Si and Ge, 0.1 Å deep: 104.13", "Si bonded to Si and 3 Ge, 1.3 Å deep: 103.95"], "structure": {"about": "In Å, with z along the outward normal. The atoms with lines are numbered, and the rest of the species and the slab's nearest atoms follow.", "cell_ang": [[11.067, 0.0, 0.0], [0.0, 11.067, 0.0], [0.0, 0.0, 24.0]], "atoms": ["Si1 0.00 0.00 0.00", "N2 -1.60 -0.53 0.35", "C3 -1.96 -1.20 1.58", "Si4 0.38 -0.34 -2.30", "H 0.87 -0.89 0.81", "C -0.06 2.76 -0.24", "N 0.49 1.60 0.41", "C 1.14 1.92 1.67", "H -0.47 2.49 -1.22", "H 0.71 3.52 -0.40", "H -0.87 3.23 0.34", "H 1.95 2.63 1.51", "H 1.56 1.02 2.13", "H 0.44 2.37 2.39", "C -2.75 0.06 -0.31", "H -1.08 -1.67 2.02", "H -2.69 -1.99 1.38", "H -2.40 -0.52 2.32", "H -3.23 0.84 0.30", "H -2.45 0.52 -1.26", "H -3.51 -0.70 -0.54", "H 2.79 2.74 -0.91", "H -2.86 -2.95 -0.89", "Si 1.31 1.41 -3.60", "Ge -1.43 -1.34 -3.52", "Ge 2.10 -2.09 -2.33", "H 10.73 5.72 -0.97", "H 8.00 3.16 -0.91", "H 5.19 0.24 -0.95", "H 2.53 -2.46 -0.89", "Ge 6.68 1.57 -3.56", "Si 9.47 4.36 -3.63", "Ge -2.42 -3.24 -2.34", "Ge 7.63 3.48 -2.36", "Ge 3.14 2.36 -2.35", "Si 4.85 0.63 -2.35", "Si 10.38 6.11 -2.37"]}, "run_times": ["the ground state of a slab in VASP, in PBEsol and then r²SCAN, with its answer to a field (99 atoms): 924 s on 16 vCPUs (AMD EPYC).", "the ground state of a slab in VASP, in PBEsol and then r²SCAN and then HSE06 (99 atoms): 2,000 s on 16 vCPUs (AMD EPYC).", "a core hole of a slab in VASP, in PBEsol and then r²SCAN, 4 runs (99 atoms): 405 to 486 s each on 16 vCPUs (AMD EPYC, Intel Xeon).", "a core hole of a slab in VASP, in PBEsol and then r²SCAN and then HSE06, 4 runs (99 atoms): 708 to 1,058 s each on 16 vCPUs (AMD EPYC, Intel Xeon)."]}